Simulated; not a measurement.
{"formula": "Mg2V3O8", "space_group": "P6_3mc", "property": "band gap and magnetic moments under pressure", "method": {"name": "r²SCAN+U (U = 1 eV on V), from cells of slightly less and more volume with the shape and atoms relaxed, at 0 K", "program": "dft", "known_error": "In our tests of r²SCAN on nine mostly stiff crystals without moments, the gap's dE/d ln V was on average 1.0 eV from the measured one and its dE/dP 7 meV per GPa, though a soft crystal's error per GPa can be many times that, and those tests say nothing of a magnet's slopes."}, "notes": ["The remaining notes are on the crystal's structure and ground state.", "r²SCAN+U can choose the wrong magnetic order, or give one to a crystal that really has none.", "A U can give moments to a compound with one d electron that really has none, as it does the metal SrVO₃, and VO₂, whose ions really pair."], "caution": "Some of these results are doubtful; see the notes after them.", "values": {"gap_slope_with_pressure_meV_per_GPa": null, "gap_slope_with_log_volume_eV": null, "least_direct_gap_slope_with_log_volume_eV": -0.66, "log_moment_slope_with_log_volume": 0.26, "hydrostatic_bulk_modulus_GPa": 148}, "structure": {"cell": {"a": 5.808, "c": 9.378}, "sites": [["Mg", "2b", "1/3", "2/3", 0], ["Mg", "2b", "1/3", "2/3", 0.4034], ["V", "6c", 0.1617, 0.8383, 0.6792], ["O", "2a", 0, 0, 0.067], ["O", "2b", "1/3", "2/3", 0.7903], ["O", "6c", 0.1641, 0.8359, 0.2765], ["O", "6c", 0.4823, 0.5177, 0.5597]], "relaxed_in": "r²SCAN+U (U = 1 eV on V)", "starting_structure": "a calculated one from the Materials Project"}, "ground_state": {"method": "r²SCAN+U", "program": "dft", "energy_above_hull_meV_per_atom": 53, "band_gap_eV": 0.92, "magnetic_order": "ferromagnetic", "kind_of_order_is_decided_in_this_method": false}, "notes_on_the_results": {"notes": ["With 2% less and more volume (steps of 0.02 in ln V), and the shape and atoms relaxed, in the same magnetic order, the pressure changes by +3.09 and −2.85 GPa, which is a bulk modulus of 148 GPa. Each 1% of volume changes a by 0.24% and c by 0.53%.", "The r²SCAN+U gap changes by −14 meV when squeezed and by +3 meV when stretched. Those make no single slope, as the top of the valence bands moves to another k-point when stretched. The squeezed side alone gives a dE/d ln V of 0.68 eV and the stretched side 0.13, and neither counts as a result.", "The least direct gap changes by +13 meV when squeezed and by −14 meV when stretched, so its dE/d ln V is −0.66 eV and its dE/dP is 4.4 meV per GPa.", "The integral of the spin density's size, which is 0.27 μB per atom, changes by −0.49% when squeezed and by +0.55% when stretched, so d ln m/d ln V is 0.26. The net moment doesn't change.", "A slope of under 1 eV in the volume is within the method's error, so even its sign is unsure.", "The remaining notes are on the crystal's structure and ground state.", "Another structure of this formula, one from the Materials Project in space group P31c, lies 10 meV per atom below the crystal.", "The magnetic order is undecided, since the lowest states are too close to rank with confidence."]}, "run_times": {"this_property": ["r²SCAN+U relaxation in a fixed cell, 5 runs (26 atoms, 196 k-points, spin-polarised): from 24 s (1 step) to 68 s (5 steps) on 16 vCPUs (AMD EPYC), summing to 4.3 min.", "r²SCAN+U single point with band energies, 3 runs (26 atoms, 196 k-points, spin-polarised): from 30 s (bands at 34 k-points) to 36 s (bands at 38 k-points) on 16 vCPUs (AMD EPYC), summing to 96 s.", "Together these used 95 vCPU-minutes."]}}